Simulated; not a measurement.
{"material": "amorphous La₆₀Ti₃₅Si₅ oxide", "nominal_atomic_percent": {"La": 22.22, "O": 62.96, "Si": 1.85, "Ti": 12.96}, "how_its_cells_were_made": "The learned potential PET-MAD-S 1.6 cooled 6 melts of about 99 atoms (starting temperature 3500 to 4200 K) at 81 to 230 K/ps, with its pressure corrected to DFT's, to 45% of their starting temperature, and then to 300 K in a few ps. VASP, in r²SCAN+rVV10 without spin, then relaxed each glass's atoms and volume at 0 K. Springs kept the hot anions from pairing. So fast a quench leaves more disorder than a real glass has, and the composition may really crystallise or unmix.", "cell": "Number 2 of 6. One cell's values scatter about the glass's.", "atoms_in_the_cell": {"La": 22, "O": 63, "Si": 2, "Ti": 13}, "structure": {"method": "A learned potential's quench, last relaxed in r²SCAN+rVV10 by our DFT code.", "cubic_cell_side_angstrom": 11.187, "positions_angstrom": {"La": [[6.64, 2.99, 3.34], [8.95, 10.7, 3.01], [11.1, 6.97, 8.52], [9.81, 3.61, 5.35], [6.38, 8.47, 1.09], [11.15, 2.78, 8.79], [4.12, 2.16, 11.0], [9.87, 10.12, 10.54], [2.79, 3.26, 3.2], [5.66, 10.25, 9.05], [4.99, 6.37, 9.05], [5.02, 5.63, 5.32], [4.67, 11.0, 3.26], [1.41, 11.03, 1.66], [1.9, 5.33, 11.15], [10.91, 7.27, 1.68], [4.19, 1.76, 6.55], [9.94, 10.69, 6.82], [7.5, 2.35, 8.95], [6.22, 8.85, 5.48], [8.43, 5.19, 10.88], [10.65, 3.09, 1.52]], "O": [[10.06, 6.18, 4.18], [8.46, 6.85, 1.7], [7.84, 0.23, 9.91], [10.71, 7.98, 10.71], [1.28, 4.78, 8.69], [6.3, 5.5, 2.93], [10.74, 5.22, 0.33], [2.25, 1.66, 9.46], [10.85, 1.82, 6.57], [1.99, 0.2, 7.04], [11.07, 0.3, 8.9], [4.11, 4.67, 10.75], [4.16, 9.1, 1.81], [1.53, 8.78, 6.14], [9.3, 4.0, 7.64], [9.47, 3.02, 10.42], [7.54, 4.68, 5.67], [10.48, 0.72, 1.36], [10.18, 8.7, 5.12], [8.56, 1.79, 4.44], [1.7, 3.16, 0.86], [4.74, 3.49, 4.7], [5.48, 11.0, 0.18], [3.61, 6.04, 1.99], [7.0, 0.94, 2.31], [1.59, 10.22, 10.66], [8.09, 1.24, 6.98], [2.02, 2.94, 6.63], [3.37, 1.09, 1.83], [8.74, 4.22, 2.81], [8.08, 10.58, 5.22], [3.91, 4.97, 7.37], [4.36, 7.63, 4.11], [0.48, 5.4, 6.21], [4.83, 3.45, 1.82], [4.28, 8.03, 7.1], [4.41, 10.44, 5.99], [4.52, 8.35, 10.42], [9.75, 8.94, 8.36], [7.28, 9.53, 7.47], [0.24, 11.0, 4.83], [7.2, 8.41, 9.86], [2.04, 7.8, 0.92], [2.65, 5.2, 4.99], [3.14, 9.87, 8.73], [6.62, 2.36, 11.17], [7.9, 7.35, 4.51], [1.38, 7.46, 3.66], [0.83, 4.91, 2.92], [6.82, 4.64, 8.71], [5.24, 1.37, 8.66], [2.84, 1.31, 4.61], [8.86, 6.36, 9.02], [9.28, 6.8, 6.7], [6.22, 6.11, 0.2], [8.14, 10.08, 0.96], [2.24, 7.22, 9.47], [6.09, 1.2, 5.09], [6.74, 6.9, 7.34], [11.02, 9.42, 2.64], [0.5, 2.48, 4.05], [6.5, 9.53, 3.23], [2.41, 9.74, 3.54]], "Si": [[9.39, 7.3, 5.18], [7.63, 0.93, 5.48]], "Ti": [[0.86, 9.26, 4.42], [1.12, 1.39, 5.41], [1.03, 5.84, 4.42], [2.13, 4.67, 6.97], [1.75, 0.07, 8.91], [8.02, 8.08, 8.32], [8.07, 5.91, 3.17], [7.05, 0.61, 0.46], [4.98, 5.18, 1.21], [3.14, 9.42, 6.87], [7.96, 5.3, 7.4], [3.21, 7.92, 2.75], [2.71, 8.59, 10.52]]}}, "density": {"method": "The volume that VASP's r²SCAN+rVV10 gave after the learned potential's quench.", "known_error": "It was 4% from the measured density (root mean square) in 45 oxide glasses and dense films.", "g_per_cm3": 5.63}, "thermal_conductivity": {"method": "Calculated by the harmonic theory of Allen and Feldman, in r²SCAN+rVV10 without spin, by our plane-wave PAW DFT code. That relaxed the cell's atoms again at its volume, to 0.003 eV/Å, and found its force constants by perturbation theory, at 500 eV and Γ. They were interpolated to 4×4×4 wavevectors, with the long-ranged forces of the Born charges. A mode's diffusivity sums its couplings to the others by the heat flux, and we gave that sum's delta function a Gaussian's standard deviation of 0.99 meV, which is four spacings of the lower half of the modes. The modes have Bose–Einstein statistics, and the structure is frozen at every temperature. Anharmonicity, the long free paths of sound waves, any electrons' heat and a film's interfaces are left out.", "known_error": "It usually reads low, and it failed its check on films. For about 55 bulk oxide glasses at room temperature, it gave a median 0.8 of the measured value, and 0.65 to 1.1 for eight in ten. About a quarter of those were measured as diffusivities, which we multiplied by our own heat capacities. For 19 oxide and nitride films the median was 0.8 too, but that range was 0.5 to 1.6, and it predicted the changes between one laboratory's films no better than assuming none. In–Zn and In–Ga–Zn oxides read 0.45 to 0.75, and no oxide of Hf or Zr could be checked. Other temperatures are nearly unchecked, and the cold values can be much lower still, as Si₃N₄'s was at 100 K.", "cautions": ["Some of these results are doubtful; see the notes after them."], "at_300_k_w_per_m_k": 0.819, "along_x_y_and_z_at_300_k_w_per_m_k": [0.802, 0.85, 0.806], "by_temperature_w_per_m_k": {"100 K": 0.421, "150 K": 0.577, "200 K": 0.688, "250 K": 0.766, "300 K": 0.819, "400 K": 0.885, "500 K": 0.921, "600 K": 0.942}, "notes_on_the_results": {"cautions": ["In this cell, some interpolated modes away from Γ are imaginary, and are left out."]}}, "dielectric_response": {"method": "Perturbation theory in r²SCAN+rVV10 by our DFT code, on a shifted 2×2×2 mesh, with the ions' part from the harmonic modes at Γ. One soft mode can dominate that part in a cell.", "known_error": "These weren't themselves checked against measurements. In 356 oxide cells both constants were a median 2% above those of a method in VASP, whose static constant erred by about 25% against measured oxides. That one was 1.6 to 1.8 times too high for five of nine films with much La or Zr, and only 0.4 to 0.6 of the four highest measured constants, those of Nb₂O₅, SrTa₂O₆, LaLuO₃ and a bismuth borate.", "electronic_dielectric_constant": 4.48, "static_dielectric_constant": 25.9, "mean_born_charges_e": {"La": 4.25, "O": -2.5, "Si": 3.28, "Ti": 4.41}}, "notes_on_the_results": {"remarks": ["1 of the 6 melts showed Bragg peaks at first, and ended amorphous only when cooled again, faster."]}, "run_times": ["r²SCAN+rVV10 relaxation, perturbation theory with a field and Allen–Feldman sums in our DFT code (100 atoms): 608 s on 16 vCPUs (AMD EPYC)."]}